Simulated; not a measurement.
{"title": "HF turning OH into H₂O, with NH₃ as the proton's relay, on aminated monoclinic HfO₂(001), with 3.8 bridging NH₂ and 3.8 bridging OH per nm²", "sort": "an anion's removal by an acid", "process": "chemical etching, by neutral molecules or atoms in a vacuum, with no ions, light or solvent", "equation": "*Hf + *OH + HF(g) + NH₃(g) → *Hf–F + H₂O(g) + NH₃(g)", "notation": "A star marks an atom that is bound to the rest of the solid, a dot a dangling bond, and (g) one molecule or atom in the gas.", "surface": "aminated monoclinic HfO₂(001), with 3.8 bridging NH₂ and 3.8 bridging OH per nm².", "molecules": ["HF, hydrogen fluoride", "NH₃, ammonia"], "series": [{"series": "A molecule parts over two of the surface's atoms (the etchant: HF; the surface: aminated monoclinic HfO₂(001), with 3.8 bridging NH₂ and 3.8 bridging OH per nm²; the atoms to which its halves are drawn: Hf and OH)", "what_changes": "the proton's relay", "here": "NH₃"}, {"series": "A molecule parts over two of the surface's atoms (the etchant: HF; the proton's relay: NH₃; the atoms to which its halves are drawn: a cation and OH)", "what_changes": "the surface and its site", "here": "aminated monoclinic HfO₂(001), with 3.8 bridging NH₂ and 3.8 bridging OH per nm²; Hf and OH"}], "method": {"slab": "The slab was cut from the bulk crystal, with 4 trilayers, of which the lowest is held. NH₃ was split on it, at places that were sought with the learned potential PET-MAD and ranked in r²SCAN+rVV10. Its back has the same ending, which is held too. For this record DFT relaxed all but the 40 held atoms of the slab's 128 (Hf₃₂N₈H₂₄O₆₄), in a periodic cell of 10.18 by 10.37 Å at 90° (1.06 nm²) that is 27.5 Å high.", "dft": "Plane-wave PAW DFT, with a cutoff of 570 eV (around which the plane waves fade out), the Γ point alone, Gaussian smearing of 0.01 eV and a dipole correction. Each gas is one molecule in a box, at the same cutoff. Structures were converged on r²SCAN+rVV10's own forces, to 0.03 eV/Å unless a doubt says otherwise, by our optimiser, in which a learned potential only chooses the next point. Each energy is then a single point with a search for lower electronic states, magnetic ones included. The values in HSE06-D3(BJ), rev-vdW-DF2, RPBE and ωB97M-V are such single points on r²SCAN+rVV10's structures, and not those methods' own minima or saddles. RPBE has no dispersion term, so can put a state that dispersion binds, as it does a large adsorbed molecule, far too high.", "search": "Paths were searched with the potential PET-MAD (PET-MAD-S 1.6, learned from r²SCAN without spin), with D3(BJ) added. From 4 choices of reacting atoms it relaxed 198 poses with the bonds half made, tried to climb from 8 of them to saddles, and drove the bonds from 16 other starts, and found 19 paths, repeats included. The choices were of these sorts: over two bonded atoms; over two atoms that aren't bonded. 5 of the lowest paths were then tried in DFT. The record gives one that runs downhill from the gas if there is one, and otherwise the lowest, preferring those without side reactions. Each saddle has a negative curvature in DFT, and was followed down on both sides. A lower path, or another reaction altogether, may exist. Any barrier between the gas and the path's start wasn't searched for in DFT. Beside those counts, a second search from 24 new starts, with another learned potential, offered DFT two further paths. The path that is given came from it. The lowest product was also sought by a second search, from new starts.", "zero_point_terms": "They are harmonic, from the vibrations of 18 atoms at and around the reacting bonds, with all the others held.", "warnings": "The optimiser's points go through the program's interface for dynamics, which can warn of a trajectory's energy whenever the search jumps to an unrelated structure. A real change of electronic state at a given structure shows against its single point, and is then listed as a doubt."}, "known_errors": ["This sort of step hasn't been checked against measurements. Where 17 saddles from the same search were set against experiments, mostly for small molecules on silicon and metals, r²SCAN+rVV10's energy from the gas was off by 0.38 eV on average (70% of their mean size), and too low in 16.", "In a random 44 steps with a whole barrier, a harder search from another seed moved that by a mean 0.04 eV (3%), and lowered no highest saddle by over 0.05 eV, but in two it found only a barrier 0.3 or 0.5 eV (5 or 48%) higher. Of eight with a partial or stray path, it lowered one by 1.05 eV (75% of those barriers' mean). Of 11 with no barrier, it gave a saddle in one. ", "Energies are electronic ones, extrapolated to no smearing, with no zero-point, thermal or entropy terms and no spin–orbit coupling. They hold for this slab and coverage, and the slab's size wasn't varied for this case."], "doubts": ["Some of these results are doubtful; see the notes after them."], "reacting_bonds": {"mechanism_searched": "The molecule's F goes to Hf. Its H goes to OH, which leaves as H₂O. The proton goes by way of NH₃, which takes it and gives up one of its own.", "site_and_mechanism": "over two bonded atoms", "bonds_to_form": ["Hf101–F129", "N131–H130", "O107–H132"], "bonds_to_break": ["F129–H130", "N131–H132"], "bonds_free_to_break_or_stay": ["O107–Hf100", "O107–Hf101"]}, "outcome": "One saddle was found on the path. The step's largest rise is from the path's end to the products apart. No H₂O forms on this path, since its O passes an old proton on as it takes the new one, so the path only splits the acid. Once what leaves is taken away, F129 moves by 2.6 Å and bonds to Hf100. No path with both motions was calculated, and one may rise higher.", "values": [{"quantity": "barrier, on a path that forms no H₂O", "definition": "The energy of the saddle less that of the adsorbed complex. The path itself starts 0.37 eV above the latter, and no barrier between those two was calculated.", "eV": {"r²SCAN+rVV10": 0.51, "HSE06-D3(BJ)": 0.65, "rev-vdW-DF2": 0.48, "RPBE": 0.54, "ωB97M-V": 0.68}, "agreement": "The slab's 4 methods with dispersion span 0.20 eV, or 39% of r²SCAN+rVV10's value.", "zero_point_term_to_add_eV": {"r²SCAN+rVV10": -0.07}}, {"quantity": "saddle's energy from the gas, on a path that forms no H₂O", "definition": "The energy of the saddle less that of the reactants apart. It's negative where the saddle lies below the gas's level.", "eV": {"r²SCAN+rVV10": -1.33, "HSE06-D3(BJ)": -1.1, "rev-vdW-DF2": -1.12, "RPBE": -0.19, "ωB97M-V": -1.07}, "agreement": "The slab's 4 methods with dispersion agree on the sign, and span 0.26 eV, or 20% of r²SCAN+rVV10's value. RPBE, without dispersion, has the same sign as r²SCAN+rVV10.", "zero_point_term_to_add_eV": {"r²SCAN+rVV10": 0.11}}, {"quantity": "reverse barrier, with further reactions", "definition": "The energy of the saddle less that of the path's end. It isn't that of the equation as written, since other bonds have changed too (in the path's end, H110–O116 formed, and O107–H110 parted).", "eV": {"r²SCAN+rVV10": 0.57, "HSE06-D3(BJ)": 0.65, "rev-vdW-DF2": 0.49, "RPBE": 0.64, "ωB97M-V": 0.79}, "agreement": "The slab's 4 methods with dispersion span 0.30 eV, or 53% of r²SCAN+rVV10's value.", "zero_point_term_to_add_eV": {"r²SCAN+rVV10": -0.06}}, {"quantity": "largest rise, with further reactions", "definition": "Each method's own largest rise from one state to a later one, between the reactants and the products, among the states that it calculated. In r²SCAN+rVV10 it's from the path's end to the products apart. It isn't that of the equation as written, since other bonds have changed too (in the path's end, H110–O116 formed, and O107–H110 parted).", "eV": {"r²SCAN+rVV10": 1.58, "HSE06-D3(BJ)": 1.5, "rev-vdW-DF2": 1.33, "RPBE": 0.54, "ωB97M-V": 1.57}, "agreement": "The slab's 4 methods with dispersion span 0.25 eV, or 16% of r²SCAN+rVV10's value.", "zero_point_term_to_add_eV": {"r²SCAN+rVV10": -0.18}}, {"quantity": "adsorption energy", "definition": "The energy of the adsorbed complex less that of the reactants apart. It's negative where the gas binds, before it reacts. Only places near the reacting sites were searched.", "eV": {"r²SCAN+rVV10": -1.84, "HSE06-D3(BJ)": -1.75, "rev-vdW-DF2": -1.61, "RPBE": -0.72, "ωB97M-V": -1.75}, "agreement": "The slab's 4 methods with dispersion agree on the sign, and span 0.23 eV, or 12% of r²SCAN+rVV10's value. RPBE, without dispersion, has the same sign as r²SCAN+rVV10.", "zero_point_term_to_add_eV": {"r²SCAN+rVV10": 0.19}}, {"quantity": "reaction energy", "definition": "The energy of the products apart less that of the reactants apart. It's negative where the step releases energy. The surface after was relaxed from this path's end, and may not be in its lowest form.", "eV": {"r²SCAN+rVV10": -0.32, "HSE06-D3(BJ)": -0.25, "rev-vdW-DF2": -0.28, "RPBE": -0.5, "ωB97M-V": -0.29}, "agreement": "The slab's 4 methods with dispersion agree on the sign, and span 0.07 eV, or 22% of r²SCAN+rVV10's value. RPBE, without dispersion, has the same sign as r²SCAN+rVV10.", "zero_point_term_to_add_eV": {"r²SCAN+rVV10": 0.0}}, {"quantity": "reaction energy before anything leaves, with further reactions", "definition": "The energy of the path's end less that of the reactants apart. It isn't that of the equation as written, since other bonds have changed too (in the path's end, H110–O116 formed, and O107–H110 parted).", "eV": {"r²SCAN+rVV10": -1.9, "HSE06-D3(BJ)": -1.75, "rev-vdW-DF2": -1.61, "RPBE": -0.83, "ωB97M-V": -1.86}, "agreement": "The slab's 4 methods with dispersion agree on the sign, and span 0.29 eV, or 15% of r²SCAN+rVV10's value. RPBE, without dispersion, has the same sign as r²SCAN+rVV10.", "zero_point_term_to_add_eV": {"r²SCAN+rVV10": 0.18}}, {"quantity": "desorption energy of what leaves, with further reactions", "definition": "The energy of the products apart less that of the path's end. It includes the surface's relaxation afterwards, and no barrier to it was searched for. It isn't that of the equation as written, since other bonds have changed too (in the path's end, H110–O116 formed, and O107–H110 parted).", "eV": {"r²SCAN+rVV10": 1.58, "HSE06-D3(BJ)": 1.5, "rev-vdW-DF2": 1.33, "RPBE": 0.33, "ωB97M-V": 1.57}, "agreement": "The slab's 4 methods with dispersion agree on the sign, and span 0.25 eV, or 16% of r²SCAN+rVV10's value. RPBE, without dispersion, has the same sign as r²SCAN+rVV10.", "zero_point_term_to_add_eV": {"r²SCAN+rVV10": -0.18}}], "notes": ["A separate search over sites and conformers found no product of this equation alone that lies more than 0.05 eV below this path's."], "states": {"about": "All of these are r²SCAN+rVV10's, unless a key names another method. An atom's number is its place in the cell, and a bonded neighbour is any atom within about 1.3 times the sum of the covalent radii, which at a saddle can be a mere contact. Energies count from the surface before the step, with any arriving gas far away. An imaginary wavenumber is from DFT's curvature along a direction that the optimiser's model gave, so its size is a lower limit. Stiff vibrations are the harmonic ones above 1300 cm⁻¹, of the atoms around the reacting bonds alone. A slab's gap and edges are those of the whole thin slab at its k-points, surface states and underside included, so they aren't the material's own. Where a molecule has no bound empty level, its LUMO is a state of its box. The dipole is the whole cell's, and is positive where its positive end is on top.", "in_order": [{"state": "the surface before the step", "is": "a minimum", "lengths_Å": {"O107–Hf100": 2.17, "O107–Hf101": 2.14}, "stiff_vibrations_per_cm": [1563, 3123, 3501, 3581], "bonded_neighbours_Å": {"Hf100": "O113 2.02, O96 2.05, O107 2.17, O91 2.20, O84 2.22, O85 2.27, N119 2.30", "Hf101": "O114 1.98, O89 2.05, O95 2.06, O107 2.14, O88 2.20, N117 2.20", "O107": "H110 0.99, Hf101 2.14, Hf100 2.17"}, "bader_charges_e": {"Hf100": 2.7, "Hf101": 2.66, "O107": -1.34}, "gap_eV": {"r²SCAN+rVV10": 4.27, "HSE06-D3(BJ)": 5.37}, "band_edges_from_the_vacuum_eV": {"r²SCAN+rVV10": {"highest_filled": -6.02, "lowest_empty": -1.75}, "HSE06-D3(BJ)": {"highest_filled": -6.7, "lowest_empty": -1.33}}, "dipole_e_Å": -0.01}, {"state": "the first arriving gas", "is": "a molecule of HF", "lengths_Å": {"F129–H130": 0.92}, "stiff_vibrations_per_cm": [4095], "bonded_neighbours_Å": {"F129": "H130 0.92", "H130": "F129 0.92"}, "bader_charges_e": {"F129": -0.72, "H130": 0.72}, "homo_lumo_gap_eV": {"r²SCAN+rVV10": 9.73, "HSE06-D3(BJ)": 10.74}}, {"state": "the second arriving gas", "is": "a molecule of NH₃", "lengths_Å": {"N131–H132": 1.01}, "stiff_vibrations_per_cm": [1670, 1671, 3475, 3592, 3594], "bonded_neighbours_Å": {"N131": "H134 1.01, H132 1.01, H133 1.01", "H132": "N131 1.01"}, "bader_charges_e": {"N131": -1.05, "H132": 0.35}, "homo_lumo_gap_eV": {"r²SCAN+rVV10": 6.23, "HSE06-D3(BJ)": 6.76}}, {"state": "the adsorbed complex", "is": "a minimum off the path, the lowest that was found with the gas whole, which may lie at another site", "energy_eV": -1.84, "lengths_Å": {"N131–H130": 2.9, "F129–H130": 1.02, "N131–H132": 1.01, "N131–Hf103": 2.41, "H130–O115": 1.37}, "bonded_neighbours_Å": {"Hf103": "O113 2.01, O93 2.07, O90 2.12, O105 2.17, O85 2.25, N118 2.23, N131 2.41", "O115": "Hf104 2.02, Hf98 2.07", "F129": "H130 1.02", "H130": "F129 1.02", "N131": "H132 1.01, H134 1.02, H133 1.02, Hf103 2.41", "H132": "N131 1.01"}, "bader_charges_e": {"Hf103": 2.68, "O115": -1.32, "F129": -0.8, "H130": 0.71, "N131": -1.16, "H132": 0.39, "sum over the atoms from the gas": -0.02}, "gap_eV": {"r²SCAN+rVV10": 4.26, "HSE06-D3(BJ)": 5.36}, "dipole_e_Å": -0.11, "other_bonds_since_the_reactants": "Hf103–N131 formed"}, {"state": "the path's start", "is": "a minimum", "energy_eV": -1.47, "lengths_Å": {"Hf101–F129": 2.22, "N131–H130": 1.22, "O107–H132": 2.12, "F129–H130": 1.19, "N131–H132": 1.02, "O107–Hf100": 2.15, "O107–Hf101": 2.2}}, {"state": "the saddle", "is": "a saddle", "energy_eV": -1.33, "lengths_Å": {"Hf101–F129": 2.06, "N131–H130": 1.03, "O107–H132": 1.24, "F129–H130": 1.72, "N131–H132": 1.28, "O107–Hf100": 2.24, "O107–Hf101": 2.31}, "angles_deg": {"H130–F129–Hf101": 114, "O107–Hf101–F129": 74, "F129–H130–N131": 139, "H132–N131–H130": 95, "N131–H132–O107": 167, "Hf100–O107–H132": 108, "Hf101–O107–H132": 102}, "imaginary_wavenumber_per_cm": 582, "bonded_neighbours_Å": {"Hf100": "O113 2.02, O96 2.04, O85 2.19, O84 2.21, O91 2.21, O107 2.24, N119 2.31", "Hf101": "O114 1.98, O95 2.07, O89 2.18, O88 2.28, O107 2.31, F129 2.06, N117 2.23", "O107": "H110 1.03, H132 1.24, Hf100 2.24, Hf101 2.31", "F129": "Hf101 2.06", "H130": "N131 1.03", "N131": "H134 1.01, H133 1.01, H130 1.03, H132 1.28", "H132": "O107 1.24, N131 1.28"}, "bader_charges_e": {"Hf100": 2.69, "Hf101": 2.71, "O107": -1.32, "F129": -0.79, "H130": 0.51, "N131": -1.14, "H132": 0.58}, "gap_eV": {"r²SCAN+rVV10": 4.25, "HSE06-D3(BJ)": 5.18}, "dipole_e_Å": 0.47}, {"state": "the path's end", "is": "a minimum", "energy_eV": -1.9, "lengths_Å": {"Hf101–F129": 2.05, "N131–H130": 1.02, "O107–H132": 0.98, "F129–H130": 1.94, "N131–H132": 1.92, "O107–Hf100": 2.1, "O107–Hf101": 2.2}, "bonded_neighbours_Å": {"Hf100": "O113 2.02, O96 2.06, O107 2.10, O84 2.19, O91 2.22, O85 2.24, N119 2.34", "Hf101": "O114 2.00, O95 2.10, O89 2.18, O107 2.20, O88 2.33, F129 2.05, N117 2.24", "O107": "H132 0.98, Hf100 2.10, Hf101 2.20", "F129": "Hf101 2.05", "H130": "N131 1.02", "N131": "H134 1.01, H133 1.01, H130 1.02", "H132": "O107 0.98"}, "bader_charges_e": {"Hf100": 2.7, "Hf101": 2.73, "O107": -1.31, "F129": -0.79, "H130": 0.43, "N131": -1.12, "H132": 0.6}, "gap_eV": {"r²SCAN+rVV10": 4.22, "HSE06-D3(BJ)": 5.32}, "dipole_e_Å": 0.26, "other_bonds_since_the_reactants": "H110–O116 formed, and O107–H110 parted"}, {"state": "the surface after the step", "is": "a minimum", "lengths_Å": {"Hf101–F129": 2.11}, "stiff_vibrations_per_cm": [1564, 3501, 3580], "bonded_neighbours_Å": {"Hf100": "O113 2.00, O96 2.05, O91 2.19, O84 2.22, O85 2.22, F129 2.15, N119 2.26", "Hf101": "O114 1.96, O95 2.04, O89 2.06, O88 2.17, F129 2.11, N117 2.20", "F129": "Hf101 2.11, Hf100 2.15"}, "bader_charges_e": {"Hf100": 2.71, "Hf101": 2.67, "F129": -0.8}, "gap_eV": {"r²SCAN+rVV10": 4.21, "HSE06-D3(BJ)": 5.29}, "band_edges_from_the_vacuum_eV": {"r²SCAN+rVV10": {"highest_filled": -5.98, "lowest_empty": -1.77}, "HSE06-D3(BJ)": {"highest_filled": -6.64, "lowest_empty": -1.36}}, "dipole_e_Å": -0.02, "other_bonds_since_the_reactants": "Hf100–F129 formed"}, {"state": "the first leaving gas", "is": "a molecule of H₂O", "lengths_Å": {"O107–H132": 0.96}, "stiff_vibrations_per_cm": [1642, 3812, 3913], "bonded_neighbours_Å": {"O107": "H132 0.96, H110 0.96", "H132": "O107 0.96"}, "bader_charges_e": {"O107": -1.14, "H132": 0.57}, "homo_lumo_gap_eV": {"r²SCAN+rVV10": 7.22, "HSE06-D3(BJ)": 7.97}}, {"state": "the second leaving gas", "is": "a molecule of NH₃", "lengths_Å": {"N131–H130": 1.01}, "stiff_vibrations_per_cm": [1669, 1669, 3474, 3591, 3592], "bonded_neighbours_Å": {"H130": "N131 1.01", "N131": "H130 1.01, H134 1.01, H133 1.01"}, "bader_charges_e": {"H130": 0.35, "N131": -1.05}, "homo_lumo_gap_eV": {"r²SCAN+rVV10": 6.23, "HSE06-D3(BJ)": 6.76}}]}, "structures": {"about": "Positions in Å of the reacting groups and the atoms that hold them, with the vacuum along +z. The minima and saddles are r²SCAN+rVV10's. The slab is periodic in its plane, so two bonded atoms may be printed a cell apart.", "the path's start": "O84 0.89 8.65 14.04; O85 2.72 6.45 14.61; O88 -2.38 11.66 14.64; O89 -1.88 9.15 14.97; O91 3.19 9.11 14.89; O95 -0.11 12.16 15.70; O96 -0.11 6.97 15.75; Hf100 1.69 7.91 15.96; Hf101 -1.35 10.65 16.37; O107 0.53 9.55 16.72; H110 1.15 10.30 16.96; O113 2.32 6.39 17.14; O114 -2.96 11.56 17.11; O116 2.32 11.55 17.13; N117 -2.16 8.99 17.62; N119 3.03 8.97 17.54; F129 -0.57 11.46 18.28; H130 -0.18 10.62 19.01; N131 0.24 9.62 19.58; H132 0.51 9.05 18.78; H133 1.04 9.78 20.18; H134 -0.49 9.15 20.10", "the saddle": "O84 0.88 8.69 14.10; O85 2.71 6.46 14.61; O88 -2.39 11.68 14.65; O89 -1.89 9.16 14.99; O91 3.20 9.11 14.88; O95 -0.10 12.11 15.66; O96 -0.10 6.97 15.78; Hf100 1.73 7.87 15.97; Hf101 -1.39 10.70 16.45; O107 0.56 9.54 16.89; H110 1.19 10.34 16.97; O113 2.33 6.35 17.15; O114 -3.04 11.57 17.11; O116 2.27 11.49 17.10; N117 -2.19 8.98 17.62; N119 3.07 8.94 17.51; F129 -0.65 11.47 18.21; H130 -0.19 10.27 19.36; N131 0.29 9.35 19.37; H132 0.46 9.31 18.10; H133 1.12 9.40 19.94; H134 -0.33 8.64 19.73", "the path's end": "O84 0.87 8.70 14.09; O85 2.73 6.46 14.59; O88 -2.38 11.66 14.65; O89 -1.88 9.14 14.99; O91 3.20 9.12 14.89; O95 -0.08 12.13 15.64; O96 -0.07 6.86 15.67; Hf100 1.69 7.90 15.96; Hf101 -1.32 10.65 16.45; O107 0.42 9.33 16.81; H110 1.48 11.19 17.64; O113 2.33 6.38 17.13; O114 -2.99 11.54 17.11; O116 2.26 11.61 17.23; N117 -2.25 9.00 17.65; N119 3.00 9.00 17.55; F129 -0.44 11.40 18.15; H130 -0.07 10.14 19.58; N131 0.52 9.32 19.70; H132 0.52 9.32 17.78; H133 1.20 9.53 20.43; H134 -0.06 8.56 20.05"}, "notes_on_the_results": {"doubts": ["By the path's end, H110–O116 formed, and O107–H110 parted too. The equation doesn't show that, and the energies include it.", "In the adsorbed complex, from which the barrier counts, the gas is bonded to Hf103 and not to the reacting site. It binds there by 1.84 eV in r²SCAN+rVV10, so much of that value may be its release, and not the reaction's own barrier."]}, "run_times": ["search for the step's paths with the learned potential PET-MAD and D3(BJ) (134 atoms): 5,813 s on 16 vCPUs (Intel Xeon).", "starts for a second search with the learned potential PET-MAD and D3(BJ) (134 atoms): 376 s on 8 vCPUs (AMD EPYC).", "searches for saddles and their ends with a learned potential, and not DFT (134 atoms): 96 s on one shared H100.", "single points on a second search's paths with the learned potential PET-MAD and D3(BJ) (134 atoms): 216 s on 4 vCPUs (AMD EPYC).", "r²SCAN+rVV10 relaxation, with the learned potential PET-MAD choosing the steps, 8 runs (127 to 134 atoms): 44 to 154 s each on 16 vCPUs (AMD EPYC, Intel Xeon).", "r²SCAN+rVV10 single point, with a search for lower electronic states, 11 runs (127 to 134 atoms): 87 to 1,233 s each on 16 vCPUs (AMD EPYC, Intel Xeon, Intel Xeon 6975P-C).", "r²SCAN+rVV10 relaxation of a molecule in the DFT code, with the learned potential PET-MAD choosing the steps, 5 runs (2 to 4 atoms): 11 to 32 s each on 8 vCPUs (AMD EPYC, Intel Xeon).", "r²SCAN+rVV10 single point of a molecule in the DFT code, with a search for lower electronic states, 5 runs (2 to 4 atoms): 17 to 31 s each on 8 vCPUs (AMD EPYC, Intel Xeon).", "r²SCAN+rVV10 search for saddles and their ends in the DFT code, with the learned potential PET-MAD choosing the steps (134 atoms): 1,116 s on 16 vCPUs (AMD EPYC).", "search for the lowest product with the learned potential PET-MAD and D3(BJ), 2 runs (130 to 134 atoms): 306 to 568 s each on 16 vCPUs (AMD EPYC, Intel Xeon).", "first guesses at the step's saddles with the learned potential PET-MAD and D3(BJ) (130 atoms): 349 s on 16 vCPUs (AMD EPYC).", "relaxations with a learned potential, and not DFT (127 atoms): 34 s on one shared H100.", "checks of the proposed structures with the learned potential PET-MAD and D3(BJ) (130 atoms): 43 s on 8 vCPUs (AMD EPYC).", "relaxations with the learned potential PET-MAD and D3(BJ) (127 atoms): 54 s on 8 vCPUs (AMD EPYC).", "rev-vdW-DF2 single point of a molecule in the DFT code, with a search for lower electronic states, 4 runs (2 to 4 atoms): 9 to 18 s each on 8 vCPUs (AMD EPYC, Intel Xeon).", "RPBE single point of a molecule in the DFT code, with a search for lower electronic states, 4 runs (2 to 4 atoms): 6 to 8 s each on 8 vCPUs (AMD EPYC).", "HSE06-D3(BJ) single point of a molecule in the DFT code, with a search for lower electronic states, 4 runs (2 to 4 atoms): 10 to 23 s each on 8 vCPUs (AMD EPYC).", "ωB97M-V single point of a molecule in the DFT code, with a search for lower electronic states, 4 runs (2 to 4 atoms): 30 to 124 s each on 8 vCPUs (AMD EPYC, Intel Xeon).", "rev-vdW-DF2 single point, with a search for lower electronic states (128 atoms): 45 s on 16 vCPUs (AMD EPYC).", "RPBE single point, with a search for lower electronic states (128 atoms): 39 s on 16 vCPUs (AMD EPYC).", "HSE06-D3(BJ) single point, with a search for lower electronic states (128 atoms): 20 s on one H200.", "ωB97M-V single point, with a search for lower electronic states (128 atoms): 42 s on one H200.", "rev-vdW-DF2 single points on 4 structures in the DFT code, with a search for lower electronic states (134 atoms): 349 s on 16 vCPUs (AMD EPYC).", "RPBE single points on 4 structures in the DFT code, with a search for lower electronic states (134 atoms): 212 s on 16 vCPUs (Intel Xeon).", "HSE06-D3(BJ) single points on 4 structures in the DFT code, with a search for lower electronic states (134 atoms): 76 s on one H200.", "ωB97M-V single points on 4 structures in the DFT code, with a search for lower electronic states (134 atoms): 150 s on one H200.", "r²SCAN+rVV10 force constants by finite differences in the DFT code, 5 runs (127 to 134 atoms): 1,153 to 2,012 s each on 16 vCPUs (AMD EPYC 9755, Intel Xeon 6975P-C).", "r²SCAN+rVV10 force constants by finite differences in the DFT code, 4 runs (2 to 4 atoms): 25 to 72 s each on 8 vCPUs (AMD EPYC)."]}